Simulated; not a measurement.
{"step": "C• + HCl → C–Cl + H", "site": "a dangling bond on C, backed by three C (a C on a Si site of the top layer)", "place": "0.9 Å into the 4H-SiC from interface 1, the Si face, (0001), of 4H-SiC under SiO₂", "stack": "SiO₂ on the polar faces of 4H-SiC (model 4)", "series": ["a molecule that passivates one dangling bond and frees an H atom (at H183, a dangling bond on C, backed by three C (a C on a Si site of the top layer)) in a stack of SiO₂ on the polar faces of 4H-SiC (model 4), by the molecule"], "model": "The clean cell has 280 atoms and is 11.1 × 11.1 Å in the plane. It repeats 15 Å of 4H-SiC and 11 Å of amorphous SiO₂, with no vacuum. In the plane the 4H-SiC has r²SCAN's lattice constant (a = 3.078 Å). The film is one small, fully bonded network of about 2.3 g/cm³, which stands in for the glass. Interface 1 has 11 Si–O bonds to the film, with one C adatom on a hollow between three Si (the H3 site) and one C atom on a Si site of the top plane. Interface 2 has six C–Si and three C–O bonds to the film. The cell is one of 48 networks that were annealed by switching bonds under a model of springs, with eight H atoms on chosen sorts of site. The learned potential PET-MAD relaxed the lowest, and r²SCAN chose among eight for a low energy, a clean gap, a small field in the channel and a usual density. The cell was aged until 47 anneals and pushes with PET-MAD proposed nothing that r²SCAN put 0.01 eV lower. r²SCAN then relaxed its atoms and its period. A real interface has many local structures, and this is only one.", "method": "Plane-wave PAW DFT in our DFT code, with waves that fade out about a cutoff of 510 eV and end at 561, the one k-point (¼, ¼, ¼) and 0.01 eV of Gaussian smearing. A model of springs sketched routes for this step, with its possible partners and the sides from which they meet. A learned potential followed those, and proposed 3 routes. The meta-GGA r²SCAN took a single point at each one's top, and relaxed the ends of the lowest 2, with all atoms free in a fixed lattice. It ran a climbing-image nudged elastic band of five inner images on 1 of them. The screened hybrid HSE06 then relaxed that route's ends and band again. The values in the double range-separated hybrid HISS and the long-range corrected hybrid LC-ωPBE are single points on HSE06's structures. The values in r²SCAN+rVV10 and the GGA RPBE are single points on r²SCAN's structures. The periodic images of each stage's fitted dipole are removed by this study's own model of layered dielectrics. Every functional's start, top and end were solved with a search for lower electronic states. This is one step at one site of one model, and another mechanism can be lower. The energies have no vibrations, tunnelling or temperature.", "known_errors": "Against 10 measured activation energies of H₂'s reaction with dangling bonds and of the H's loss, with zero-point terms, HSE06 was 0.35 eV off on average (16% of their size). That missed our marks, but beat predicting no change between like cases. The others' mean misses were: HISS 0.36 eV (17%), r²SCAN 0.39 eV (18%). At the Si and Ge of a channel, its barriers counted from H₂ in the gas were on average 0.33 eV too low (21%), and its energies to free an H atom 0.48 eV too high (18%). Some of the measured barriers count from H₂ dissolved in the oxide, which could move that first error by 0.1 eV (6%) either way. Those are all in Si, SiGe, SiC or SiO₂, and no other material's, passivant's or step's energy was checked. In 162 cases drawn at random, a wider search from another seed found a top over 0.1 eV lower in r²SCAN for 11, by up to 1.05 eV (65% of its barrier). In 124 cases, VASP's r²SCAN barrier on the same structures differed by 0.01 eV on average (0.9%). A site alone was relaxed once from the clean stack's structure, with no search for lower forms. ", "conventions": "The reaction energy is the end's less the start's. Each is this route's own local minimum, with the reactants or the products side by side, and their lowest form can lie well under it. Atoms keep their numbers in the clean stack, but for added ones and the site's own H, which follow those, and z runs across the layers. Each near atom is given in one periodic image, so a bond may cross the cell's edge. An IAO charge is an atom's charge in our DFT code's intrinsic atomic orbitals.", "bonds_in_HSE06": {"broken": ["Cl281–H282"], "formed": ["C169–Cl281"]}, "barrier_eV": {"HSE06": 1.42, "HISS": 1.51, "LC-ωPBE": 1.45, "r²SCAN": 1.37, "r²SCAN+rVV10": 1.33, "RPBE": 1.4}, "reverse_barrier_eV": {"HSE06": 0.25, "HISS": 0.33, "LC-ωPBE": 0.39, "r²SCAN": 0.07, "r²SCAN+rVV10": 0.07, "RPBE": 0.05}, "reaction_energy_eV": {"HSE06": 1.17, "HISS": 1.18, "LC-ωPBE": 1.06, "r²SCAN": 1.3, "r²SCAN+rVV10": 1.26, "RPBE": 1.35}, "eV over the neutral dangling bond alone and HCl in the gas": {"start": {"HSE06": 1.05, "HISS": 0.94, "LC-ωPBE": 0.98, "r²SCAN": 0.74, "r²SCAN+rVV10": 0.39, "RPBE": 1.72}, "top": {"HSE06": 2.47, "HISS": 2.45, "LC-ωPBE": 2.43, "r²SCAN": 2.11, "r²SCAN+rVV10": 1.73, "RPBE": 3.12}, "end": {"HSE06": 2.22, "HISS": 2.12, "LC-ωPBE": 2.04, "r²SCAN": 2.04, "r²SCAN+rVV10": 1.65, "RPBE": 3.07}}, "eV over the neutral passivated site alone and a free H atom": {"start": {"HSE06": -1.1, "HISS": -1.13, "LC-ωPBE": -1.0, "r²SCAN": -1.3, "r²SCAN+rVV10": -1.34, "RPBE": -1.01}, "top": {"HSE06": 0.32, "HISS": 0.38, "LC-ωPBE": 0.46, "r²SCAN": 0.07, "r²SCAN+rVV10": -0.01, "RPBE": 0.39}, "end": {"HSE06": 0.07, "HISS": 0.05, "LC-ωPBE": 0.07, "r²SCAN": 0.01, "r²SCAN+rVV10": -0.08, "RPBE": 0.34}}, "reaction_energy_between_the_separated_parts_eV": {"HSE06": 2.15, "HISS": 2.06, "LC-ωPBE": 1.97, "r²SCAN": 2.04, "r²SCAN+rVV10": 1.74, "RPBE": 2.73}, "agreement_of_the_functionals": {"spread_of_the_barrier": "0.18 eV, or 13% of HSE06's barrier", "all_give_the_reaction_energy_one_sign": true}, "paths": {"HSE06": {"distance_along_it_angstrom": [0.0, 0.86, 1.74, 2.52, 3.53, 4.85, 5.99], "uncorrected_energy_eV": [0.0, 0.12, 0.23, 1.42, 1.28, 1.23, 1.17], "lengths_angstrom": {"C169–Cl281": [3.19, 3.02, 2.66, 1.87, 1.79, 1.79, 1.79], "Cl281–H282": [1.3, 1.28, 1.28, 1.8, 2.7, 3.77, 4.59]}}, "r²SCAN": {"distance_along_it_angstrom": [0.0, 0.68, 1.4, 2.08, 2.67, 3.15, 3.69], "uncorrected_energy_eV": [0.0, 0.09, 0.16, 0.29, 1.37, 1.32, 1.3], "lengths_angstrom": {"C169–Cl281": [3.14, 3.1, 2.82, 2.54, 1.88, 1.81, 1.81], "Cl281–H282": [1.31, 1.28, 1.28, 1.29, 1.87, 2.34, 2.74]}}}, "hydrogen's_vibrations_in_r²SCAN": {"moving_atoms_with_all_others_held": ["H282"], "harmonic_modes_per_cm": {"start": [519, 696, 2456], "top": ["325i", 353, 559], "end": [164, 366, 502]}, "zero_point_energy_to_add_eV": {"barrier": {"H": -0.171, "D": -0.121}, "reverse_barrier": {"H": -0.007, "D": -0.005}, "reaction_energy": {"H": -0.164, "D": -0.116}}}, "rates": {"about": "Estimates as (kT/h) exp(−barrier/kT), with any zero-point term above, and with no entropy or tunnelling. They are for atoms that already lie as at that end, so the supply of a reactant isn't in them. A barrier under 0.15 eV has none, nor has a path with no top between its ends, or an end that is held or that lies over a dip. The isotope ratio is from the harmonic partition functions of the modes above. An error of 0.1 eV is a factor of 18 at 125 °C, and of 6 at 400 °C.", "forward at 125 °C": {"log10_per_second": {"HSE06": -2.9, "HISS": -4.0, "LC-ωPBE": -3.3, "r²SCAN": -2.3, "r²SCAN+rVV10": -1.8, "RPBE": -2.6}, "spread_in_decades": 2.2, "rate_over_that_with_D_for_every_moving_H": 4.0}, "forward at 400 °C": {"log10_per_second": {"HSE06": 3.8, "HISS": 3.1, "LC-ωPBE": 3.6, "r²SCAN": 4.2, "r²SCAN+rVV10": 4.5, "RPBE": 3.9}, "spread_in_decades": 1.4, "rate_over_that_with_D_for_every_moving_H": 2.3}, "reverse at 125 °C": {"log10_per_second": {"HSE06": 9.8, "HISS": 8.8, "LC-ωPBE": 8.1}, "spread_in_decades": 1.7, "rate_over_that_with_D_for_every_moving_H": 1.4}, "reverse at 400 °C": {"log10_per_second": {"HSE06": 11.3, "HISS": 10.7, "LC-ωPBE": 10.3}, "spread_in_decades": 1.0, "rate_over_that_with_D_for_every_moving_H": 1.4}}, "electrons_in_HSE06": {"gap of 4H-SiC, eV": 3.13, "start": {"iao_charges": {"Cl281": -0.2, "H282": 0.23, "C169": 0.01}, "hirshfeld_spins": {"C169": 0.57}, "localised orbitals over the valence edge of 4H-SiC": [{"eV": 1.19, "spin": "up", "filling": 1.0, "largest_shares": {"C169": 0.44}}]}, "top": {"iao_charges": {"Cl281": -0.01, "H282": -0.01, "C169": 0.07}, "hirshfeld_spins": {"H282": 0.52, "Cl281": 0.14, "C169": 0.12}, "localised orbitals over the valence edge of 4H-SiC": [{"eV": 0.32, "spin": "up", "filling": 1.0, "largest_shares": {"H282": 0.43, "Cl281": 0.19, "C169": 0.12}}, {"eV": 3.47, "spin": "down", "filling": 0.0, "largest_shares": {"H282": 0.21, "C169": 0.11, "Cl281": 0.08}}]}, "end": {"iao_charges": {"Cl281": -0.03, "H282": 0.01, "C169": 0.09}, "hirshfeld_spins": {"H282": 0.81}}}, "ends_in_HSE06": {"start": [{"atom": "Cl281", "bonds_angstrom": {"H282": 1.301}}, {"atom": "H282", "bonds_angstrom": {"Cl281": 1.301}}, {"atom": "C169", "bonds_angstrom": {"C153": 1.571, "C155": 1.579, "C152": 1.58}, "bond_angles_degrees": [117.4, 117.9, 118.4]}], "end": [{"atom": "Cl281", "bonds_angstrom": {"C169": 1.794}}, {"atom": "H282", "bonds_angstrom": {}}, {"atom": "C169", "bonds_angstrom": {"C152": 1.628, "C153": 1.635, "C155": 1.638, "Cl281": 1.794}, "bond_angles_degrees": [103.1, 104.3, 106.7, 113.4, 113.5, 114.4]}]}, "near_atoms_in_HSE06_angstrom": {"start": {"H282": [0.39, -0.89, -0.82], "Cl281": [-0.05, 0.28, -0.46], "O229": [0.51, 0.81, 2.46], "O280": [2.37, 1.49, 0.63], "O249": [-0.1, 2.68, 0.9], "Si190": [1.19, 1.98, 1.61], "O264": [-2.1, -1.22, -1.66], "O246": [1.3, -2.07, -1.52], "O226": [2.8, -1.12, 0.41], "O225": [-2.59, 1.43, -1.54], "Si202": [2.54, -2.42, -0.5], "C169": [0.38, 1.02, -3.53], "C152": [0.01, -0.5, -3.74], "Si166": [-1.76, -1.14, -3.27], "Si177": [1.23, -1.9, -3.18], "O278": [1.98, -3.42, 0.67], "C153": [-0.74, 2.09, -3.79], "C155": [1.89, 1.45, -3.75], "O262": [-1.35, -3.59, 2.68], "Si170": [-0.44, 3.89, -3.23], "Si173": [2.42, 3.23, -3.22], "H182": [-2.57, -4.55, -0.92], "C181": [-2.57, -4.62, -2.0], "Si137": [-0.03, -0.68, -5.69], "Si138": [-0.87, 2.24, -5.71], "Si140": [2.08, 1.51, -5.68], "C124": [0.4, 1.02, -6.35]}, "top, those over 0.1 Å from the start": {"H282": [0.0, 0.0, 0.0], "Cl281": [0.37, 0.86, -1.54], "O280": [2.29, 1.43, 0.59], "O264": [-1.96, -1.13, -1.63], "C169": [0.39, 1.01, -3.4]}, "end, those over 0.1 Å from the start": {"H282": [-0.81, -3.22, -0.1], "Cl281": [0.41, 0.96, -1.57], "O229": [0.44, 0.75, 2.35], "O280": [2.28, 1.43, 0.57], "O264": [-1.95, -1.11, -1.63], "C169": [0.4, 1.02, -3.37]}}, "run_times": ["r²SCAN relaxation in our DFT code (280 atoms): 35 s on 16 vCPUs (AMD EPYC).", "r²SCAN single point with a search for lower states in our DFT code, 2 runs (279 to 280 atoms): 120 to 129 s each on 16 vCPUs (AMD EPYC).", "sketches of the reaction's routes from a model of springs: 3 s on 2 vCPUs (AMD EPYC).", "searches for saddles and their ends with a learned potential, and not DFT (281 atoms): 44 s on one shared H100.", "r²SCAN single point in our DFT code, 3 runs (281 atoms): 156 to 179 s each on 16 vCPUs (AMD EPYC 9755, Intel Xeon Platinum 8488C).", "r²SCAN relaxation of a reaction's end in our DFT code, 5 runs (279 to 281 atoms): 166 to 411 s each on 16 vCPUs (AMD EPYC 9755, Intel Xeon).", "r²SCAN elastic band in our DFT code (281 atoms): 3,332 s on 16 vCPUs (Intel Xeon).", "r²SCAN single point with a search for lower states in our DFT code, 4 runs (280 to 281 atoms): 11 to 18 s each on one H100.", "r²SCAN relaxation of a reaction's end in our DFT code (280 atoms): 18 s on one H100.", "HSE06 relaxation in our DFT code (280 atoms): 266 s on 16 vCPUs (AMD EPYC).", "HSE06 single point with a search for lower states in our DFT code, 2 runs (279 to 280 atoms): 27 to 32 s each on one H200.", "HSE06 relaxation of a reaction's end in our DFT code, 3 runs (280 to 281 atoms): 25 to 31 s each on one H100.", "HSE06 elastic band in our DFT code (281 atoms): 211 s on one H100.", "HSE06 single point with a search for lower states in our DFT code, 4 runs (280 to 281 atoms): 34 to 45 s each on one H100.", "HSE06 relaxation of a reaction's end in our DFT code (279 atoms): 21 s on one H200.", "HISS single point with a search for lower states in our DFT code, 4 runs (280 to 281 atoms): 46 to 71 s each on one H100.", "HISS single point with a search for lower states in our DFT code, 2 runs (279 to 280 atoms): 42 to 51 s each on one H200.", "RPBE single point with a search for lower states in our DFT code, 4 runs (280 to 281 atoms): 10 to 13 s each on one H100.", "RPBE single point with a search for lower states in our DFT code, 2 runs (279 to 280 atoms): 58 to 87 s each on 16 vCPUs (AMD EPYC).", "r²SCAN+rVV10 single point with a search for lower states in our DFT code, 4 runs (280 to 281 atoms): 13 to 19 s each on one H100.", "r²SCAN+rVV10 single point with a search for lower states in our DFT code, 2 runs (279 to 280 atoms): 80 to 221 s each on 16 vCPUs (AMD EPYC, Intel Xeon).", "LC-ωPBE single point with a search for lower states in our DFT code, 4 runs (280 to 281 atoms): 64 to 76 s each on one H100.", "LC-ωPBE single point with a search for lower states in our DFT code, 2 runs (279 to 280 atoms): 65 to 71 s each on one H200.", "r²SCAN displacements of hydrogen in our DFT code, 3 runs (281 atoms): 597 to 884 s each on 16 vCPUs (Intel Xeon)."]}